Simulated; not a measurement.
{"title": "Hydrogen abstraction by a radical, on hydroxylated monoclinic ZrO₂(-111), with 4.5 bridging OH per nm²: first Zr(NMe₂)₄ binds at O–H and loses NMe₂ as HNMe₂; and in this step the radical O takes a hydrogen from the grafted group's NMe₂", "sort": "hydrogen abstraction by a radical", "process": "Steps of this sort occur in a plasma's half-cycle of atomic layer deposition. These molecules and this surface are one of many combinations that were calculated for comparison, and need not be a working process.", "equation": "O–Zr(NMe₂)₃* + O → O–Zr(NMe₂)₂(NMeCH₂)* + OH", "notation": "A star marks what is bound to the surface. The atoms before a grafted atom count the surface's hydrogens that its ligands have taken, and it may be bonded to more. NMe₂ is dimethylamido.", "surface": "hydroxylated monoclinic ZrO₂(-111), with 4.5 bridging OH per nm², carrying the product of O–H* + Zr(NMe₂)₄ → O–Zr(NMe₂)₃* + HNMe₂. Its Zr atom is bonded to two O of the face's own", "molecules": ["Zr(NMe₂)₄, tetrakis(dimethylamido)zirconium (TDMAZ)", "O, oxygen atom"], "series": [{"series": "on several surfaces: first Zr(NMe₂)₄ binds at X–H and loses NMe₂ as HNMe₂; and in this step the radical O takes a hydrogen from the grafted group's NMe₂", "what_changes": "the surface", "here": "hydroxylated monoclinic ZrO₂(-111), with 4.5 bridging OH per nm²"}, {"series": "on hydroxylated monoclinic ZrO₂(-111), with 4.5 bridging OH per nm²: first ZrL₄ binds at O–H and loses L as HL; and in this step the radical O takes a hydrogen from the grafted group's L", "what_changes": "the ligand L", "here": "NMe₂"}, {"series": "on hydroxylated monoclinic ZrO₂(-111), with 4.5 bridging OH per nm²: first a precursor of Zr binds at O–H and loses NMe₂ as HNMe₂; and in this step the radical O takes a hydrogen from the grafted group's NMe₂", "what_changes": "the rest of the precursor", "here": "Zr(NMe₂)₄"}], "method": {"slab": "The slab was cut from the bulk crystal, with 3 trilayers, of which the lowest is held. Water was split on it, at places that were sought with the learned potential PET-MAD and ranked in r²SCAN+rVV10. Its back has the same ending, which is held too. The cell has r²SCAN+rVV10's own lattice constants. Every OH bridges two Zr, whereas half of those on the like face of HfO₂ are terminal, so the two differ in their sites as well as their cation. For this record DFT relaxed all but the 45 held atoms of the slab's 153 (Zr₃₇C₆H₂₉N₃O₇₈), in a periodic cell of 11.97 by 12.18 Å at 114° (1.33 nm²) that is 30 Å high. Any DFT that went into making the slab beforehand, as for its lattice constants, was done in our DFT code, another plane-wave PAW code.", "dft": "Plane-wave PAW DFT in VASP 6.6.1, with a cutoff of 500 eV, the Γ point alone, Gaussian smearing of 0.01 eV and a dipole correction. Each gas is one molecule in a box, at the same cutoff. The PAW datasets are VASP's C_GW_new, H_GW, N_GW_new, O_GW_new and Zr_sv_GW, whose projectors are applied in real space on slabs. Structures were converged on r²SCAN+rVV10's own forces, to 0.03 eV/Å unless a doubt says otherwise, by our optimiser, in which a learned potential only chooses the next point. Each energy is then a single point from a fresh start, with its total moment held at a whole number. Where a closed shell on a slab had orbitals that polarise easily, or a narrow gap, a start with opposed moments was tried too, and a triplet if that won, if the gap was narrow or, in r²SCAN+rVV10, if one atom had filled and empty levels close together. A molecule with a small gap was tried at other total moments. Other methods began from r²SCAN+rVV10's moments, and on a slab kept an open shell's total. The lowest state is given, and that search can miss a lower one. The values in HSE06-D3(BJ), rev-vdW-DF2 and RPBE are such single points on r²SCAN+rVV10's structures, and not those methods' own minima or saddles. RPBE has no dispersion term, so can put a state that dispersion binds, as it does a large adsorbed molecule, far too high. Short launches in RPBE start each run, seed its spins, and print the charges of r²SCAN+rVV10's orbitals, which they then hold still. Their energies and forces, of which VASP can warn, aren't used.", "search": "The radical was set down by rule at the 2 most open sites, and the path was sought in DFT from there. A wider search, with a learned potential, gave no path that DFT followed without other bonds changing. Another path, or another reaction altogether, may exist.", "zero_point_terms": "They are harmonic, from the vibrations of 6 atoms at and around the reacting bonds, with all the others held. Each is for r²SCAN+rVV10's own states, and needn't suit a method whose value is between others. DFT's are from central differences of 0.03 Å, which soften the turning of an X–H, so that a free H₂'s or HF's reads up to about 200i cm⁻¹. "}, "known_errors": ["This sort of step hasn't been checked against measurements. Where 17 of our saddles' energies from the gas were set against experiments, mostly for small molecules on silicon and metals, r²SCAN+rVV10 was off by 0.38 eV on average (70% of their mean size), and too low in 16. On the same structures the error was 0.30 eV (55%) in rev-vdW-DF2, 0.28 eV (51%) in RPBE. These checks, and any counts of repeated searches, are from calculations in our DFT code, another code. On our DFT code's structures for 81 cases, VASP's barriers and energies differed from that code's by a mean 0.016 eV in r²SCAN+rVV10 (1.4% of their mean size), by 0.009 eV or less in HSE06-D3(BJ) and RPBE (under 1%), and by 0.031 eV in rev-vdW-DF2 (3%). In the 38 quickest of 64 cases that were repeated whole, r²SCAN+rVV10's values differed by a median 0.013 eV (1%). But three of those searches ended with another path or site, and had values up to fourfold, or 1.5 eV, apart.", "In our DFT code, a finer k-mesh moved barriers and reaction energies by under 0.01 eV on average (under 1%), and by 0.17 eV at most.", "Energies are electronic ones, extrapolated to no smearing, with no zero-point, thermal or entropy terms and no spin–orbit coupling. They hold for this slab and coverage, and the slab's size wasn't varied for this case."], "reacting_bonds": {"where_the_product's_search_began": "from a CH₃ bonded to one N", "bonds_to_form": ["O154–H135"], "bonds_to_break": ["C129–H135"]}, "outcome": "No path for this step was found, so the barrier is unknown. One search ended thus: “The search hadn't ended after 76 DFT calculations.” The product is the lowest that a separate search with the potential found, relaxed by DFT.", "values": [{"quantity": "barrier", "definition": "No path was found.", "eV": null}, {"quantity": "reaction energy", "definition": "The energy of the products apart less that of the reactants apart. It's negative where the step releases energy.", "eV": {"r²SCAN+rVV10": -0.84, "HSE06-D3(BJ)": -0.67, "rev-vdW-DF2": -0.9, "RPBE": -0.89}, "agreement": "The slab's 3 methods with dispersion agree on the sign, and span 0.23 eV, or 27% of r²SCAN+rVV10's value. RPBE, without dispersion, has the same sign as r²SCAN+rVV10.", "zero_point_term_to_add_eV": {"r²SCAN+rVV10": -0.13}}], "notes": ["HSE06-D3(BJ)'s exact exchange is on VASP's coarser grid (PRECFOCK = Fast). "], "states": {"about": "All of these are r²SCAN+rVV10's, unless a key names another method. An atom's number is its place in the cell, and a bonded neighbour is any atom within about 1.3 times the sum of the covalent radii, which at a saddle can be a mere contact. Stiff vibrations are the harmonic ones above 1300 cm⁻¹, of the atoms around the reacting bonds alone. An atom's moment is that within its Voronoi cell. A slab's gap and edges are those of the whole thin slab at its k-points, surface states and underside included, so they aren't the material's own. Where a molecule has no bound empty level, its LUMO is a state of its box. The dipole is the whole cell's, and is positive where its positive end is on top. Bader's charges are from VASP's smooth valence density, in basins that critic2 found, and in tests lay up to 0.23 e from those of our DFT code (about 6% of Si's, and 10% of H's). ", "in_order": [{"state": "the surface before the step", "is": "a minimum", "lengths_Å": {"C129–H135": 1.1}, "stiff_vibrations_per_cm": [1436, 1465, 1490, 2921, 2952, 3066], "bonded_neighbours_Å": {"C129": "H134 1.09, H133 1.10, H135 1.10, N128 1.44", "H135": "C129 1.10"}, "bader_charges_e": {"C129": 0.43, "H135": -0.01}, "gap_eV": {"r²SCAN+rVV10": 3.14, "HSE06-D3(BJ)": 4.12}, "band_edges_from_the_vacuum_eV": {"r²SCAN+rVV10": {"highest_filled": -4.98, "lowest_empty": -1.84}, "HSE06-D3(BJ)": {"highest_filled": -5.58, "lowest_empty": -1.46}}, "dipole_e_Å": 0.2}, {"state": "the arriving gas", "is": "an atom of O", "bonded_neighbours_Å": {"O154": "none"}, "bader_charges_e": {"O154": 0.0}, "moments_muB": {"molecule": 2.0, "O154": 2.0}}, {"state": "the surface after the step", "is": "a minimum", "stiff_vibrations_per_cm": [1494, 3109, 3224], "bonded_neighbours_Å": {"C129": "H134 1.08, H133 1.09, N128 1.35"}, "bader_charges_e": {"C129": 0.47}, "moments_muB": {"cell": 1.0, "C129": 0.46, "Zr126": 0.17, "N128": 0.11}, "gap_eV": {"r²SCAN+rVV10": 1.23, "HSE06-D3(BJ)": 1.92}, "band_edges_from_the_vacuum_eV": {"r²SCAN+rVV10": {"highest_filled": -3.21, "lowest_empty": -1.97}, "HSE06-D3(BJ)": {"highest_filled": -3.55, "lowest_empty": -1.64}}, "dipole_e_Å": 0.14}, {"state": "the leaving gas", "is": "a molecule of HO", "lengths_Å": {"O154–H135": 0.97}, "stiff_vibrations_per_cm": [3688], "bonded_neighbours_Å": {"H135": "O154 0.97", "O154": "H135 0.97"}, "bader_charges_e": {"H135": 0.61, "O154": -0.61}, "moments_muB": {"molecule": 1.0, "O154": 0.95}, "homo_lumo_gap_eV": {"r²SCAN+rVV10": 2.33, "HSE06-D3(BJ)": 4.09}}]}, "structures": {"about": "Positions in Å of the reacting groups and the atoms that hold them, with the vacuum along +z. The slab is periodic in its plane, so two bonded atoms may be printed a cell apart. The minima and saddles are r²SCAN+rVV10's.", "the surface before the step": "N128 2.67 -2.32 19.29; C129 3.58 -2.21 20.40; H133 3.26 -1.45 21.13; H134 4.59 -1.93 20.06; H135 3.67 -3.16 20.96", "the surface after the step": "N128 2.78 -2.28 19.34; C129 3.63 -2.13 20.38; H133 3.31 -2.32 21.40; H134 4.65 -1.83 20.20"}, "run_times": ["search for the lowest product with the learned potential PET-MAD and D3(BJ), 2 runs (154 to 163 atoms): 440 to 565 s each on 16 vCPUs (Intel Xeon).", "first guesses at the step's saddles with the learned potential PET-MAD and D3(BJ) (163 atoms): 1,169 s on 16 vCPUs (AMD EPYC).", "relaxations with a learned potential, and not DFT (153 atoms): 61 s on one shared H100.", "checks of the proposed structures with the learned potential PET-MAD and D3(BJ) (163 atoms): 101 s on 8 vCPUs (AMD EPYC).", "r²SCAN+rVV10 relaxation in VASP, with the learned potential PET-MAD choosing the steps (126 atoms): 904 s on 16 vCPUs (Intel Xeon).", "r²SCAN+rVV10 single point in VASP, after a rough start in RPBE, 11 runs (126 to 153 atoms): 367 to 1,031 s each on 32 vCPUs (AMD EPYC, Intel Xeon).", "r²SCAN+rVV10 relaxation of a molecule in VASP, with the learned potential PET-MAD choosing the steps, 5 runs (1 to 37 atoms): 120 to 2,832 s each on 8 vCPUs (AMD EPYC, Intel Xeon).", "r²SCAN+rVV10 single point of a molecule in VASP, after a rough start in RPBE, 3 runs (1 to 37 atoms): 301 to 421 s each on 8 vCPUs (AMD EPYC, Intel Xeon).", "r²SCAN+rVV10 relaxation in VASP, with the learned potential PET-MAD choosing the steps, 10 runs (152 to 153 atoms): 526 to 6,123 s each on 32 vCPUs (AMD EPYC, Intel Xeon).", "relaxations with the learned potential PET-MAD and D3(BJ) (153 atoms): 218 s on 16 vCPUs (AMD EPYC).", "r²SCAN+rVV10 search for saddles and their ends in VASP, with the learned potential PET-MAD choosing the steps (154 atoms): 87,267 s on 32 vCPUs (Intel Xeon).", "rev-vdW-DF2 single point of a molecule in VASP, after a rough start in RPBE, 2 runs (1 to 2 atoms): 146 to 205 s each on 8 vCPUs (AMD EPYC, Intel Xeon).", "RPBE single point of a molecule in VASP, after a rough start in RPBE, 2 runs (1 to 2 atoms): 98 to 118 s each on 8 vCPUs (AMD EPYC).", "HSE06-D3(BJ) single point of a molecule in VASP, after a rough start in RPBE, 2 runs (1 to 2 atoms): 87 to 144 s each on 8 vCPUs (AMD EPYC).", "rev-vdW-DF2 single point in VASP, after a rough start in RPBE, 2 runs (153 atoms): 410 to 538 s each on 16 vCPUs (AMD EPYC, Intel Xeon).", "RPBE single point in VASP, after a rough start in RPBE, 2 runs (153 atoms): 313 to 462 s each on 16 vCPUs (AMD EPYC, Intel Xeon).", "HSE06-D3(BJ) single point in VASP, after a rough start in RPBE, 4 runs (152 to 153 atoms): 1,292 to 3,855 s each on 32 vCPUs (AMD EPYC).", "rev-vdW-DF2 single point in VASP, after a rough start in RPBE, 2 runs (152 atoms): 454 to 576 s each on 32 vCPUs (AMD EPYC, Intel Xeon).", "RPBE single point in VASP, after a rough start in RPBE, 2 runs (152 atoms): 425 to 499 s each on 32 vCPUs (AMD EPYC, Intel Xeon).", "r²SCAN+rVV10 force constants by finite differences in VASP, 4 runs (152 to 153 atoms): 3,285 to 7,157 s each on 32 vCPUs (AMD EPYC, Intel Xeon).", "r²SCAN+rVV10 force constants by finite differences in VASP, 2 runs (1 to 2 atoms): 680 to 983 s each on 8 vCPUs (AMD EPYC, Intel Xeon).", "search for the step's paths with the learned potential PET-MAD and D3(BJ) (154 atoms): 5,282 s on 16 vCPUs (AMD EPYC)."]}